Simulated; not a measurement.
{"formula": "Sr2(Cl2)(SeO4)2", "space_group": "C2/m", "property": "spin–orbit splittings at the band edges", "method": {"name": "r²SCAN with spin–orbit coupling", "program": "dft", "known_error": "In our tests on 11 semiconductors with no atom heavier than tellurium, r²SCAN's split-off energies were typically 5% under the measured ones (in Carrier and Wei, arXiv:cond-mat/0403409), while its gaps are usually too narrow, and its spin splittings have had only one test against measurement (Sakano et al., arXiv:1205.3005)."}, "notes": ["The bands, and so the gap, were made self-consistent with spin–orbit coupling, with no atom moved.", "The crystal has an inversion, which with time reversal keeps every level twofold, so no band's spins are split.", "Coordinates of k are in the reciprocal axes of the conventional cell.", "The remaining notes are on the crystal's structure and ground state.", "The gap in r²SCAN is typically 20 to 30% too narrow, by our tests."], "values": {"r²SCAN_gap_without_the_coupling_eV": 2.71, "r²SCAN_gap_with_the_coupling_eV": 2.71, "valence_top_at": "near k = (0.83, 0, −0.29)", "conduction_bottom_at": "zone-boundary point k = (0, 0, 0.5)", "valence_spin_splitting_meV": 0, "valence_spin_splitting_coefficient_α_eV_Å": 0, "conduction_spin_splitting_meV": 0, "conduction_spin_splitting_coefficient_α_eV_Å": 0}, "structure": {"cell": {"a": 11.862, "b": 6.652, "c": 7.065, "beta": 101.02}, "sites": [["Sr", "4i", 0.2042, 0, 0.3101], ["Se", "4i", 0.1386, 0, 0.7507], ["Cl", "4i", 0.4909, 0, 0.8571], ["O", "4i", 0.0022, 0, 0.7542], ["O", "4i", 0.2152, 0, 0.9683], ["O", "8j", 0.1733, 0.1948, 0.6265]], "relaxed_in": "r²SCAN", "starting_structure": "a calculated one from the Alexandria database"}, "ground_state": {"method": "r²SCAN", "program": "dft", "energy_above_hull_meV_per_atom": 88, "magnetic_order": "none"}, "notes_on_the_results": {"notes": ["Without the coupling, neither edge is a threefold level that lies clear of the other bands, so no split-off energy is given."]}, "run_times": {"this_property": ["r²SCAN+SOC single point with band energies (14 atoms, 36 k-points, with a search for the band edges over many further k-points): 17 s on 16 vCPUs (Intel Xeon)."]}}